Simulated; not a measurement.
{"material": "amorphous SiO₂/largely crystalline HfO₂ with an oxide layer of 75% Y and 25% B", "family": "dipole layers between amorphous silica and largely crystalline hafnia", "design": {"dopant": "Y", "codopant": "B", "share": 25}, "added_cations_1e14_per_cm2": {"B": 1.81, "Y": 5.44}, "method": "Learned potentials made this structure. NEP89 quenched the two films, and PET-MAD relaxed them, and then, with every mass set to 25 u, melted the middle of the stack at 5000 K, held it at 3200 K for 4.5 ps, cooled it to 1400 K in 9 ps and then to 100 K, and relaxed it. r²SCAN at 500 eV (PAW, Γ point, dipole correction) then relaxed it for up to 12 steps, towards 0.12 eV/Å. Atoms tagged 0 stayed where the potentials put them, and those tagged 2 moved as one body. The undoped stacks' and crystalline oxides' values were calculated beforehand in the DFT code, with the same PAW files. A threshold shift is the vacuum step of a blank, which is the same stack with a layer of HfO₂, less this stack's.", "check_against_measurements": "This method missed its check: for six elements, differences between mean shifts were 0.32 V off, where 0.25 was allowed and predicting no change gives 0.44. That supports a large change's direction, and not its size. The other quantities are unchecked. No measured shift was compared for B. Measured with Y alone, in other stacks: −0.14 V for 0.1 nm of its oxide, and −0.22 V for 0.7 nm (Zheng et al., IEEE Transactions on Electron Devices, 2022).", "limits": "There is no silicon channel, gate metal or fixed charge, and the layer was put at the interface by hand. The potentials have no explicit long-range electrostatics. PET-MAD's energies favour large dipoles more than r²SCAN's do, so it probably exaggerates differences between layers. The slab's free faces can set its gap. The melt's height is fixed by an assumed volume for each oxide, which the added thickness mostly repeats.", "note": "This is one small glass. Its step scatters from glass to glass by 0.6 to 1.2 V, depending on the layer, so only the mean of many is a prediction. A state's shares are as the DFT code divides it among the atoms, and another division would give other shares.", "zero_of_the_shifts": "The blank only adds HfO₂ to HfO₂, which should shift nothing, yet its vacuum step lies 0.26 ± 0.05 V from that of the stack with no layer, for an unknown cause. So the zero of these shifts is unsure by about that much, and those from the blank were mostly more negative than the measured ones.", "threshold_shift_of_all_cells_V": {"mean": -0.289, "standard_error": 0.069, "cells": 127, "mean_from_the_stack_with_no_layer": -0.021}, "r2SCAN": {"vacuum_step_hafnia_less_silica_eV": -0.019, "slab_gap_eV": 3.292, "highest_filled_state_shares": {"O": 0.95, "Si": 0.0, "Hf": 0.05, "Y": 0.0, "B": 0.0}, "lowest_empty_state_shares": {"O": 0.68, "Si": 0.31, "Hf": 0.01, "Y": 0.01, "B": 0.0}, "threshold_shift_V": -0.957, "largest_force_left_eV_per_angstrom": 0.102, "dopants": {"B": {"effective_coordination_number": 2.98, "oxygen_bond_angstrom": 1.373, "share_of_its_oxygens_on_Si": 0.0, "share_of_its_oxygens_on_Hf": 0.5}, "Y": {"effective_coordination_number": 5.5, "oxygen_bond_angstrom": 2.258, "share_of_its_oxygens_on_Si": 0.28, "share_of_its_oxygens_on_Hf": 0.64}}, "Si_O_Si_bridges": 45, "oxygens_on_one_Si": 6, "O_O_bonds": 0}, "structure_from_the_learned_potentials": {"cell_angstrom": [10.5, 10.5, 29.0], "elements": "O O O O O O Si O Si Si Si O O O O O Si Si Si O O O O O O Si Si Si O O O Si O O O O Si O O O O Si O O O O Si Si O O Si Si O O Si O O O O O Si Si Si Si O O O Si O O O Si O O Hf O O Hf O Hf O O O Hf O Hf O O O O Hf O Hf Hf Hf Hf O O O O O O Hf O O O Hf O Hf O O O O Hf O O Hf Hf O O O Hf O O Hf O Hf O O O Hf Hf O O O Hf Hf O O O O Hf O O Y B Y O Y Y Y Y O B O O O O O O O O O O", "tags": "10111001101101000101001001100010000101111001000010001111001111100101010121112212222122111221211121121122211112112222121221122112211122122111222111111111111111111111", "positions_angstrom": [[8.002, 2.684, 9.83], [5.072, 6.774, 6.542], [5.329, 6.398, 10.144], [7.456, 4.731, 11.366], [0.648, 8.045, 11.957], [7.881, 7.636, 6.205], [1.552, 8.604, 6.547], [5.86, 8.727, 10.794], [4.626, 5.063, 9.578], [4.148, 9.952, 6.38], [8.158, 0.204, 11.891], [3.697, 4.448, 10.722], [2.979, 3.093, 6.449], [4.406, 9.694, 12.696], [3.766, 5.393, 8.272], [9.77, 1.144, 8.636], [4.413, 2.364, 6.68], [5.828, 8.868, 12.407], [8.202, 1.289, 9.04], [5.88, 4.07, 9.292], [1.189, 4.68, 8.031], [5.832, 3.13, 6.372], [1.877, 10.348, 12.2], [2.469, 7.542, 7.412], [9.342, 5.638, 5.484], [1.865, 7.227, 11.144], [3.279, 9.885, 11.498], [9.357, 4.074, 5.93], [6.7, 7.83, 8.396], [0.802, 9.751, 7.411], [1.297, 6.602, 9.784], [0.252, 5.694, 8.892], [4.373, 0.968, 5.832], [9.897, 6.681, 7.891], [2.63, 5.498, 5.949], [7.927, 7.116, 10.527], [3.447, 0.871, 8.834], [6.772, 3.55, 14.059], [0.563, 9.842, 9.991], [5.94, 2.703, 11.579], [9.044, 6.097, 12.679], [7.42, 2.819, 6.652], [1.883, 1.278, 8.65], [5.362, 1.454, 13.797], [0.444, 3.66, 5.842], [4.423, 2.023, 8.269], [1.805, 4.212, 6.574], [0.62, 0.262, 8.65], [7.943, 1.595, 12.691], [3.784, 10.035, 7.972], [9.432, 7.019, 6.351], [6.34, 7.835, 6.819], [2.974, 8.401, 10.864], [9.739, 5.175, 10.076], [6.464, 7.508, 9.936], [2.437, 6.136, 12.177], [8.34, 2.939, 5.244], [7.462, 1.465, 7.586], [2.843, 3.512, 13.09], [3.731, 0.463, 10.386], [6.51, 2.309, 13.069], [8.681, 5.808, 11.134], [3.39, 4.751, 12.301], [3.541, 6.37, 6.997], [8.438, 3.956, 7.328], [7.881, 0.214, 10.252], [2.795, 9.296, 5.674], [6.803, 3.511, 10.486], [5.598, 9.187, 6.254], [7.166, 9.717, 12.701], [0.24, 7.899, 5.808], [0.532, 9.657, 11.594], [7.753, 3.215, 21.738], [0.056, 5.123, 15.822], [2.336, 6.856, 19.566], [8.935, 8.409, 20.134], [7.753, 10.216, 21.738], [3.915, 1.461, 22.235], [1.485, 1.462, 20.016], [1.249, 6.71, 23.33], [7.797, 1.463, 23.695], [10.281, 6.712, 21.936], [10.28, 3.212, 21.938], [4.662, 4.78, 18.057], [2.544, 4.961, 23.706], [1.25, 3.21, 23.33], [10.369, 1.075, 16.164], [1.838, 0.322, 17.685], [8.87, 1.467, 20.179], [7.796, 4.962, 23.693], [6.504, 3.209, 23.324], [3.662, 8.445, 20.077], [9.167, 4.961, 22.222], [1.915, 3.376, 19.669], [4.983, 8.246, 17.954], [7.943, 10.148, 19.645], [0.103, 1.46, 23.751], [3.491, 6.759, 17.913], [4.293, 10.18, 18.118], [5.357, 1.46, 23.756], [0.194, 8.516, 15.742], [6.873, 1.204, 18.76], [1.25, 10.209, 23.331], [0.103, 4.962, 23.752], [2.503, 6.714, 21.749], [6.163, 0.61, 16.336], [7.647, 3.068, 19.613], [6.5, 8.724, 19.314], [4.977, 1.666, 18.226], [10.279, 10.21, 21.939], [3.188, 3.0, 18.172], [4.19, 8.779, 15.834], [5.028, 10.21, 21.943], [6.504, 6.709, 23.324], [2.544, 1.464, 23.707], [5.356, 8.459, 23.756], [4.674, 0.13, 15.245], [9.167, 1.461, 22.223], [4.082, 1.286, 20.097], [2.502, 3.215, 21.747], [7.754, 6.714, 21.737], [7.578, 6.9, 19.608], [1.258, 8.548, 18.857], [2.544, 8.463, 23.704], [3.916, 8.46, 22.233], [3.493, 4.991, 19.969], [0.29, 9.592, 17.324], [5.357, 4.96, 23.755], [7.796, 8.462, 23.692], [8.553, 4.998, 19.933], [2.647, 10.381, 19.572], [1.524, 2.072, 16.703], [0.102, 8.459, 23.752], [5.028, 3.21, 21.943], [0.964, 5.345, 19.4], [6.504, 10.209, 23.325], [9.167, 8.46, 22.222], [3.321, 1.444, 15.702], [8.375, 3.293, 17.757], [8.938, 10.109, 17.887], [5.028, 6.709, 21.941], [3.915, 4.96, 22.234], [2.502, 10.216, 21.748], [4.793, 5.424, 15.98], [6.931, 5.671, 13.694], [7.677, 7.111, 16.568], [8.208, 1.395, 16.753], [8.119, 6.63, 15.333], [3.944, 6.913, 14.788], [10.255, 6.909, 14.487], [4.271, 3.454, 14.888], [9.849, 4.923, 17.94], [6.539, 7.827, 16.675], [1.393, 4.995, 15.483], [5.295, 3.139, 16.866], [5.752, 3.477, 19.292], [5.884, 6.244, 18.79], [1.897, 6.099, 14.828], [4.675, 5.255, 13.209], [5.789, 7.6, 13.364], [9.673, 10.232, 12.199], [8.454, 6.785, 17.704], [2.112, 3.878, 15.748], [0.586, 3.122, 18.088]]}, "structure_after_r2SCAN": {"cell_angstrom": [10.5, 10.5, 29.0], "elements": "O O O O O O Si O Si Si Si O O O O O Si Si Si O O O O O O Si Si Si O O O Si O O O O Si O O O O Si O O O O Si Si O O Si Si O O Si O O O O O Si Si Si Si O O O Si O O O Si O O Hf O O Hf O Hf O O O Hf O Hf O O O O Hf O Hf Hf Hf Hf O O O O O O Hf O O O Hf O Hf O O O O Hf O O Hf Hf O O O Hf O O Hf O Hf O O O Hf Hf O O O Hf Hf O O O O Hf O O Y B Y O Y Y Y Y O B O O O O O O O O O O", "tags": "10111001101101000101001001100010000101111001000010001111001111100101010121112212222122111221211121121122211112112222121221122112211122122111222111111111111111111111", "positions_angstrom": [[8.04, 2.692, 9.804], [5.072, 6.774, 6.542], [5.319, 6.379, 10.132], [7.44, 4.719, 11.317], [0.67, 8.043, 11.922], [7.881, 7.636, 6.205], [1.552, 8.604, 6.547], [5.841, 8.738, 10.731], [4.653, 5.037, 9.548], [4.148, 9.952, 6.38], [8.147, 0.151, 11.858], [3.693, 4.354, 10.614], [2.979, 3.093, 6.449], [4.394, 9.648, 12.656], [3.766, 5.393, 8.272], [9.77, 1.144, 8.636], [4.413, 2.364, 6.68], [5.815, 8.832, 12.349], [8.202, 1.289, 9.04], [5.923, 4.081, 9.21], [1.189, 4.68, 8.031], [5.832, 3.13, 6.372], [1.88, 10.354, 12.19], [2.469, 7.542, 7.412], [9.342, 5.638, 5.484], [1.88, 7.257, 11.07], [3.277, 9.898, 11.477], [9.357, 4.074, 5.93], [6.7, 7.83, 8.396], [0.802, 9.751, 7.411], [1.289, 6.646, 9.72], [0.252, 5.694, 8.892], [4.373, 0.968, 5.832], [9.897, 6.681, 7.891], [2.63, 5.498, 5.949], [7.922, 7.108, 10.503], [3.447, 0.871, 8.834], [6.774, 3.473, 13.968], [0.568, 9.843, 9.983], [5.94, 2.665, 11.46], [9.034, 6.08, 12.643], [7.42, 2.819, 6.652], [1.883, 1.278, 8.65], [5.26, 1.449, 13.611], [0.444, 3.66, 5.842], [4.423, 2.023, 8.269], [1.805, 4.212, 6.574], [0.62, 0.262, 8.65], [7.909, 1.537, 12.642], [3.784, 10.035, 7.972], [9.432, 7.019, 6.351], [6.34, 7.835, 6.819], [2.964, 8.445, 10.786], [9.74, 5.177, 10.06], [6.458, 7.489, 9.931], [2.492, 6.146, 12.03], [8.34, 2.939, 5.244], [7.462, 1.465, 7.586], [2.705, 3.529, 12.96], [3.742, 0.486, 10.382], [6.474, 2.264, 12.961], [8.659, 5.792, 11.124], [3.347, 4.714, 12.17], [3.541, 6.37, 6.997], [8.438, 3.956, 7.328], [7.871, 0.192, 10.22], [2.795, 9.296, 5.674], [6.822, 3.516, 10.427], [5.598, 9.187, 6.254], [7.171, 9.643, 12.66], [0.24, 7.899, 5.808], [0.538, 9.661, 11.585], [7.819, 3.396, 21.429], [0.075, 5.183, 15.559], [2.412, 6.996, 19.257], [9.003, 8.605, 19.825], [7.818, 10.397, 21.429], [3.98, 1.643, 21.926], [1.528, 1.617, 19.744], [1.315, 6.892, 23.021], [7.863, 1.645, 23.386], [10.347, 6.894, 21.627], [10.346, 3.393, 21.629], [4.749, 4.943, 17.795], [2.61, 5.142, 23.397], [1.315, 3.392, 23.022], [10.384, 1.262, 15.831], [1.815, 0.513, 17.418], [8.936, 1.652, 19.864], [7.862, 5.144, 23.384], [6.57, 3.391, 23.016], [3.748, 8.609, 19.713], [9.232, 5.143, 21.914], [1.97, 3.526, 19.391], [5.032, 8.393, 17.722], [8.005, 10.339, 19.338], [0.169, 1.642, 23.442], [3.55, 6.848, 17.559], [4.318, 10.384, 17.72], [5.423, 1.641, 23.447], [0.24, 8.681, 15.473], [6.921, 1.399, 18.477], [1.316, 10.391, 23.022], [0.168, 5.143, 23.443], [2.569, 6.896, 21.44], [6.234, 0.753, 16.058], [7.71, 3.245, 19.319], [6.544, 8.92, 19.071], [5.023, 1.847, 17.978], [10.345, 10.392, 21.63], [3.254, 3.179, 17.923], [4.227, 8.818, 15.649], [5.093, 10.392, 21.634], [6.569, 6.891, 23.015], [2.61, 1.645, 23.398], [5.422, 8.641, 23.447], [4.647, 0.204, 15.182], [9.233, 1.642, 21.914], [4.118, 1.444, 19.794], [2.568, 3.397, 21.438], [7.82, 6.896, 21.429], [7.634, 7.108, 19.343], [1.327, 8.71, 18.551], [2.61, 8.644, 23.396], [3.982, 8.642, 21.924], [3.574, 5.188, 19.677], [0.306, 9.752, 17.05], [5.422, 5.142, 23.447], [7.862, 8.644, 23.383], [8.614, 5.175, 19.641], [2.666, 10.55, 19.262], [1.508, 2.234, 16.422], [0.168, 8.641, 23.444], [5.094, 3.392, 21.634], [1.035, 5.523, 19.102], [6.57, 10.391, 23.016], [9.233, 8.642, 21.913], [3.295, 1.573, 15.488], [8.399, 3.494, 17.449], [8.96, 10.296, 17.566], [5.094, 6.891, 21.632], [3.98, 5.142, 21.925], [2.568, 10.398, 21.44], [5.139, 5.568, 15.62], [6.841, 5.633, 13.827], [7.748, 7.33, 16.373], [8.232, 1.598, 16.425], [8.171, 6.799, 15.163], [3.94, 6.977, 14.632], [10.257, 7.023, 14.286], [4.277, 3.483, 14.673], [9.893, 5.085, 17.686], [6.634, 8.073, 16.474], [1.426, 5.135, 15.264], [5.333, 3.29, 16.608], [5.812, 3.677, 19.025], [5.939, 6.447, 18.504], [1.885, 6.261, 14.624], [4.654, 5.164, 13.046], [5.758, 7.526, 13.232], [9.666, 10.202, 12.179], [8.548, 6.999, 17.484], [2.225, 4.093, 15.601], [0.613, 3.266, 17.848]]}, "run_times": ["melt and quench of 2 cells with the learned potential PET-MAD, 64 runs (164 atoms): 1,966 to 5,581 s each on 4 vCPUs (AMD EPYC, Intel Xeon).", "r²SCAN relaxation, 127 runs (164 atoms): 121 to 955 s each on 16 vCPUs (AMD EPYC, Intel Xeon).", "HSE06 single point, 4 runs (164 atoms): 541 to 671 s each on 16 vCPUs (AMD EPYC)."]}